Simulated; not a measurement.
{"formula": "TiSbSe4", "space_group": "C2/m", "property": "electric field gradients and quadrupole couplings", "method": {"name": "r²SCAN+rVV10", "program": "dft", "known_error": "In our tests on 74 crystals, 83 quadrupole couplings of various elements lay typically 10% from the measured ones, and within 25% four times in five, though small ones can be far off."}, "notes": ["The gradients are for atoms at rest. Vzz is the tensor's principal value of largest size. A coupling is the size of eQVzz/h, for the isotope's tabulated quadrupole moment Q (Stone, IAEA, INDC(NDS)-0833, 2021). A site's number counts its element's sites in the structure's order.", "Spin–orbit coupling is left out, which can move the gradients at and beside Sb. In our tests it moved some heavy elements' by next to nothing, and Bi's in Bi₂Se₃ by over half."], "caution": "Some of these results are doubtful; see the notes after them.", "values": {"sites": {"Ti": {"Vzz_1e21_V_per_m2": -0.72, "asymmetry": 0.87, "isotope": "49Ti", "quadrupole_coupling_size_MHz": 4.33, "highest_NQR_line_MHz": 0.852}, "Sb": {"Vzz_1e21_V_per_m2": 4.02, "asymmetry": 0.39, "Vzz_axis": "at 49° to its shortest bond (to Se)", "isotope": "121Sb", "quadrupole_coupling_size_MHz": 52.7, "highest_NQR_line_MHz": 15.4}, "Se1": {"Vzz_1e21_V_per_m2": -22.1, "asymmetry": 0.36}, "Se2": {"Vzz_1e21_V_per_m2": 20.9, "asymmetry": 0.25}}}, "structure": {"cell": {"a": 13.836, "b": 3.693, "c": 6.602, "beta": 118.28}, "sites": [["Ti", "2a", 0, 0, 0], ["Sb", "2d", 0, 0.5, 0.5], ["Se", "4i", 0.1285, 0, 0.8182], ["Se", "4i", 0.3775, 0, 0.7231]], "relaxed_in": "r²SCAN+rVV10", "starting_structure": "a calculated one from the Alexandria database"}, "ground_state": {"method": "r²SCAN+rVV10", "program": "dft", "energy_above_hull_meV_per_atom": 38, "magnetic_order": "none"}, "notes_on_the_results": {"notes": ["By Löwdin's projections, Sb's p orbital along the axis of Vzz holds 0.82 electrons, and the two across it 0.85 each on average. These counts move charge from anions to cations, so they compare only between sites with like neighbours, and to about 0.03 electron. In our tests an imbalance of under 0.2 electron followed the gradient poorly.", "At Ti, Se1 and Se2, a coarser mesh of k-points may change the gradient by up to a quarter, or by 0.04 × 10²¹ V/m² where it is small.", "Where the asymmetry is near 1, Vzz's sign and axis say little."]}, "run_times": {"this_property": ["r²SCAN+rVV10 single point with electric field gradients, 2 runs (6 atoms): 16 s (1,296 k-points) and 34 s (3,024 k-points) on 16 vCPUs (AMD EPYC).", "r²SCAN+rVV10 single point (6 atoms, 648 k-points): 14 s on 16 vCPUs (AMD EPYC).", "Together these used 17 vCPU-minutes."]}}